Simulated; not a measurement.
{"formula": "Zr2Pd2CuAuIn2", "space_group": "P-4m2", "property": "electric field gradients and quadrupole couplings", "method": {"name": "r²SCAN", "program": "dft", "known_error": "In our tests on 74 crystals, 83 quadrupole couplings of various elements lay typically 10% from the measured ones, and within 25% four times in five, though small ones can be far off."}, "notes": ["Spin–orbit coupling is left out, which can move the gradients at and beside Au and In. In our tests it moved some heavy elements' by next to nothing, and Bi's in Bi₂Se₃ by over half."], "caution": "Some of these results are doubtful; see the notes after them.", "values": {"sites": null}, "structure": {"cell": {"a": 4.619, "c": 6.699}, "sites": [["Zr", "2g", 0, 0.5, 0.2445], ["Pd", "1a", 0, 0, 0], ["Pd", "1c", 0.5, 0.5, 0.5], ["Cu", "1b", 0.5, 0.5, 0], ["Au", "1d", 0, 0, 0.5], ["In", "2g", 0, 0.5, 0.761]], "relaxed_in": "r²SCAN", "starting_structure": "a calculated one from the Open Quantum Materials Database"}, "ground_state": {"method": "r²SCAN", "program": "dft", "energy_above_hull_meV_per_atom": 32, "magnetic_order": "none"}, "notes_on_the_results": {"notes": ["The gradients are for atoms at rest. Vzz is the tensor's principal value of largest size, in 10²¹ V/m², and η its asymmetry. C_Q is the size of eQVzz/h, for ¹⁹⁷Au, which has spin 3/2 and Q = +547 mb (Stone, IAEA, INDC(NDS)-0833, 2021). A site's number counts its element's sites in the structure's order. None is given as a value, since a gradient at Au didn't settle.", "The gradient at Au didn't settle, since its Vzz of about +0.20 changes by 0.16 on a coarser mesh of k-points.", "Vzz at other sites: Zr −2.22, Pd1 +1.62, Pd2 −1.31, Cu under 0.005 in size, In +1.89.", "At another element's site that isn't called unsure, a coarser mesh of k-points may change the gradient by up to a quarter, or by 0.04 × 10²¹ V/m² where it is small."]}, "run_times": {"this_property": ["r²SCAN single point with electric field gradients (8 atoms, 2,700 k-points, 800 eV cutoff): 53 s on 16 vCPUs (AMD EPYC).", "r²SCAN single point with electric field gradients (8 atoms, 1,280 k-points, 800 eV cutoff): 2.1 min on 4 vCPUs (AMD EPYC).", "Together these used 23 vCPU-minutes."]}}